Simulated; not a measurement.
{"formula": "SrCeI4", "space_group": "C2/c", "property": "electric field gradients and quadrupole couplings", "method": {"name": "r²SCAN+U (U = 1 eV on Ce)", "program": "dft", "known_error": "In our tests on 74 crystals, none a known magnet or with a U, 83 quadrupole couplings lay typically 10% from the measured ones, but small ones can be far off, and in four salts with nearly degenerate d orbitals Fe's Mössbauer splittings were mostly 1.6 to 3 times too large."}, "notes": ["The gradients are for atoms at rest. Vzz is the tensor's principal value of largest size. A coupling is the size of eQVzz/h, for the isotope's tabulated quadrupole moment Q (Stone, IAEA, INDC(NDS)-0833, 2021). A site's number counts its element's sites in the structure's order.", "Spin–orbit coupling is left out, which can move the gradients at and beside Ce and I. In our tests it moved some heavy elements' by next to nothing, and Bi's in Bi₂Se₃ by over half.", "The gradients are those of the magnetic state, whose order, uneven filling of the orbitals or slight distortion can give a site a gradient or an asymmetry that the structure's symmetry forbids. Where it makes a site's atoms differ, the largest is given. An NQR line leaves out the hyperfine field of that order, which would split it.", "The remaining notes are on the crystal's structure and ground state.", "r²SCAN+U can choose the wrong magnetic order, or give one to a crystal that really has none."], "caution": "Some of these results are doubtful; see the notes after them.", "structure": {"cell": {"a": 10.352, "b": 15.007, "c": 7.533, "beta": 124.67}, "sites": [["Sr", "4e", 0, 0.1356, 0.25], ["Ce", "4e", 0, 0.5012, 0.25], ["I", "8f", 0.1233, 0.3223, 0.5884], ["I", "8f", 0.1943, 0.0614, 0.7611]], "relaxed_in": "r²SCAN+U (U = 1 eV on Ce)", "starting_structure": "a measured one from the Crystallography Open Database"}, "values": {"sites": {"Sr": {"Vzz_1e21_V_per_m2": -1.99, "asymmetry": 0.6, "isotope": "87Sr", "quadrupole_coupling_size_MHz": 14.7, "highest_NQR_line_MHz": 2.37}, "Ce": {"Vzz_1e21_V_per_m2": null}, "I1": {"Vzz_1e21_V_per_m2": 7.73, "asymmetry": 0.4, "isotope": "127I", "quadrupole_coupling_size_MHz": 129, "highest_NQR_line_MHz": 37.5}, "I2": {"Vzz_1e21_V_per_m2": -12.3, "asymmetry": 0.69, "Vzz_axis": "at 87° to its shortest bond (to Ce)", "isotope": "127I", "quadrupole_coupling_size_MHz": 205, "highest_NQR_line_MHz": 57.2}}}, "ground_state": {"method": "r²SCAN+U", "program": "dft", "energy_above_hull_meV_per_atom": 0, "magnetic_order": "antiferromagnetic", "kind_of_order_is_decided_in_this_method": false}, "notes_on_the_results": {"notes": ["In 10²¹ V/m², Vzz comes out as −3.2 (asymmetry 0.82) at Ce. That isn't given as a value, since the f shell may be partly filled, and this calculation can't be relied on for which of its orbitals are filled.", "By Löwdin's projections, I1's p orbital along the axis of Vzz holds 1.74 electrons, and the two across it 1.81 each on average; I2's p orbital along the axis of Vzz holds 1.84 electrons, and the two across it 1.75 each on average. These counts move charge from anions to cations, so they compare only between sites with like neighbours, and to about 0.03 electron. In our tests an imbalance of under 0.2 electron followed the gradient poorly.", "At Sr, a coarser mesh of k-points may change the gradient by up to a quarter, or by 0.04 × 10²¹ V/m² where it is small.", "Where the asymmetry is near 1, Vzz's sign and axis say little.", "The remaining notes are on the crystal's structure and ground state.", "The magnetic order is undecided, since the lowest states are too close to rank with confidence.", "An order of the f orbitals shifts atoms by up to 0.01 Å, which is averaged out in the structure that is given.", "The electrons with a U may settle in several states, and this is the lowest that a search found in this cell.", "The crystal comes out as a metal with its U, which suits insulators: a U favours moments, and an order of charges or orbitals that would open a gap can be missed."]}, "run_times": {"this_property": ["r²SCAN+U single point with electric field gradients (24 atoms, 224 k-points, spin-polarised): 7.1 min on 32 vCPUs (AMD EPYC).", "r²SCAN+U single point with electric field gradients (24 atoms, 120 k-points, spin-polarised): 7.6 min on 16 vCPUs (AMD EPYC).", "r²SCAN+U single point (24 atoms, 120 k-points, spin-polarised): 4.3 min on 32 vCPUs (AMD EPYC).", "Together these used 8.1 vCPU-hours."]}}